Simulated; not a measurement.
{"formula": "Cu3Sn4O12", "space_group": "Im-3", "property": "Bader charges", "method": {"name": "r²SCAN, with Bader's analysis of the density", "program": "our DFT code", "known_error": "In our tests on over 100 crystals, our DFT code's and VASP's mean charges of an element differed by 0.01 e in the median, and by about 0.3 e at most, in perchlorates, where our DFT code's match a calculation with all the electrons."}, "notes": ["A Bader charge is not an oxidation state: in a salt it's usually smaller, and in an alloy it also counts how the atoms share the space.", "Our own script averages the atoms' charges, and gives any maximum of the density on a bond between two like atoms of a non-metal or metalloid to those atoms.", "Electrons between the atoms, as in an electride, count as an atom's unless the density has a maximum there.", "The values leave out spin–orbit coupling.", "The remaining notes are on the crystal's structure and ground state.", "Without a U, r²SCAN can turn an insulating oxide or halide with moments into a metal.", "r²SCAN can give a metal moments that are too large, or that the real one lacks, and can choose the wrong order."], "caution": "The crystal's structure or ground state is in some doubt; see the notes after the results.", "values": {"mean_charges_e": {"Cu": 1.29, "Sn": 2.62, "O": -1.2}, "mean_basin_volumes_Å3": {"Cu": 9.0, "Sn": 9.9, "O": 12.5}}, "structure": {"cell": {"a": 7.586}, "sites": [["Cu", "6b", 0, 0.5, 0.5], ["Sn", "8c", 0.25, 0.25, 0.25], ["O", "24g", 0, 0.1726, 0.3235]], "relaxed_in": "r²SCAN", "starting_structure": "a calculated one from the Materials Project"}, "ground_state": {"method": "r²SCAN", "program": "our DFT code", "energy_above_hull_meV_per_atom": 69, "magnetic_order": "ferromagnetic", "kind_of_order_is_decided_in_this_method": false}, "notes_on_the_results": {"notes": ["The remaining notes are on the crystal's structure and ground state.", "The magnetic order is undecided, since the lowest states are too close to rank with confidence."]}, "run_times": {"this_property": ["Our DFT code, r²SCAN single point with Bader charges (19 atoms, 8×8×8 k-mesh, spin-polarised): 25 s on 16 vCPUs (AMD EPYC)."]}}